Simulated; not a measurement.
{"formula": "C16H14N2O3S", "space_group": "P-1", "property": "Bader charges", "method": {"name": "r²SCAN+rVV10, with Bader's analysis of the density", "program": "our DFT code", "known_error": "In our tests on over 100 crystals, our DFT code's and VASP's mean charges of an element differed by 0.01 e in the median, and by about 0.3 e at most, in perchlorates, where our DFT code's match a calculation with all the electrons."}, "notes": ["Sites are numbered by element in the order of the structure's list, and are given only where an element's atoms differ by 0.05 e or more.", "A Bader charge is not an oxidation state: in a salt it's usually smaller, and in an alloy it also counts how the atoms share the space.", "Our own script averages the atoms' charges, and gives any maximum of the density on a bond between two like atoms of a non-metal or metalloid to those atoms.", "The remaining notes are on the crystal's structure and ground state.", "In a crystal of molecules, the gap in r²SCAN+rVV10 was typically 35 to 45% narrower than by G₀W₀ in our tests."], "values": {"mean_charges_e": {"C": 0.1, "H": 0.13, "O": -1.33, "N": -1.32, "S": 3.2}, "charges_of_unlike_sites_e": {"C1": -0.04, "C2": -0.02, "C3": 0.55, "C4": 1.16, "C5": -0.02, "C6": -0.04, "C7": 0.41, "C8": -0.03, "C9": -0.01, "C10": -0.02, "C11": -0.01, "C12": -0.02, "C13": -0.03, "C14": -0.02, "C15": -0.01, "C16": -0.22, "H1": 0.06, "H2": 0.5, "H3": 0.09, "H4": 0.1, "H5": 0.07, "H6": 0.04, "H7": 0.05, "H8": 0.08, "H9": 0.46, "H10": 0.1, "H11": 0.06, "H12": 0.08, "H13": 0.07, "H14": 0.02, "O1": -1.37, "O2": -1.23, "O3": -1.38}, "mean_basin_volumes_Å3": {"C": 10.4, "H": 6.0, "O": 16.4, "N": 15.0, "S": 5.5}}, "structure": {"cell": {"a": 8.141, "b": 8.422, "c": 11.519, "alpha": 94.23, "beta": 113.63, "gamma": 105.11}, "sites": [["C", "2i", 0.0264, 0.3943, 0.2669], ["C", "2i", 0.04, 0.4955, 0.6798], ["C", "2i", 0.0602, 0.6801, 0.3609], ["C", "2i", 0.1424, 0.2702, 0.5573], ["C", "2i", 0.1911, 0.4535, 0.2539], ["C", "2i", 0.2037, 0.5526, 0.6585], ["C", "2i", 0.2238, 0.7355, 0.34], ["C", "2i", 0.2549, 0.4435, 0.5982], ["C", "2i", 0.2907, 0.6258, 0.2913], ["C", "2i", 0.2893, 0.0885, 0.8123], ["C", "2i", 0.3188, 0.8396, 0.0684], ["C", "2i", 0.3022, 0.2801, -0.0041], ["C", "2i", 0.3753, 0.0171, 0.7505], ["C", "2i", 0.4077, 0.7668, 0.0094], ["C", "2i", 0.3966, 0.1996, 0.9321], ["C", "2i", 0.4287, 0.9463, 0.1889], ["H", "2i", 0.0508, 0.7392, 0.7601], ["H", "2i", 0.1235, 0.0369, 0.4689], ["H", "2i", 0.1667, 0.8123, 0.0232], ["H", "2i", 0.1372, 0.0605, 0.7668], ["H", "2i", 0.2461, 0.3679, 0.2175], ["H", "2i", 0.2076, 0.3376, 0.9288], ["H", "2i", 0.214, 0.186, 0.0253], ["H", "2i", 0.2859, 0.6846, 0.6885], ["H", "2i", 0.3033, 0.2081, 0.4754], ["H", "2i", 0.2924, 0.9365, 0.6553], ["H", "2i", 0.3234, 0.6808, 0.9169], ["H", "2i", 0.3765, 0.4863, 0.5779], ["H", "2i", 0.4214, 0.6741, 0.2826], ["H", "2i", 0.406, 0.3762, 0.0809], ["O", "2i", 0.1256, 0.9958, 0.1873], ["O", "2i", 0.3287, 0.9066, 0.3805], ["O", "2i", 0.4384, 0.1846, 0.3522], ["N", "2i", 0.0089, 0.7898, 0.4209], ["N", "2i", 0.1913, 0.1638, 0.4945], ["S", "2i", 0.3196, 1.0217, 0.2734]], "relaxed_in": "r²SCAN+rVV10", "starting_structure": "a measured one from the Crystallography Open Database"}, "ground_state": {"method": "r²SCAN+rVV10", "program": "our DFT code", "energy_above_hull_meV_per_atom": 215, "magnetic_order": "none"}, "notes_on_the_results": {"notes": ["The remaining notes are on the crystal's structure and ground state.", "Its volume ends 8% smaller than in the measured structure from which it began. The calculation leaves out thermal and zero-point expansion."]}, "run_times": {"this_property": ["Our DFT code, r²SCAN+rVV10 single point with Bader charges (72 atoms, 60 k-points): 60 s on 16 vCPUs (Intel Xeon)."]}}